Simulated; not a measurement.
{"formula": "BiMgIO6", "space_group": "P312", "property": "refractive index and optical absorption", "method": {"name": "r²SCAN with spin–orbit coupling, by independent particles, with the shift that would give HSE06's gap without the coupling, and without excitons, local fields or phonons", "program": "dft", "known_error": "In our tests it missed 15 measured gaps of compounds of Tl, Pb or Bi by 0.4 eV on average, mostly too low, and eight refractive indices were 4% too high."}, "notes": ["Each transition is smeared by 0.1 eV, which limits how well an onset is placed.", "The remaining notes are on the crystal's structure and ground state.", "With spin–orbit coupling a gap in r²SCAN is usually too narrow, so it needn't be nearer the real one than the gap without."], "structure": {"cell": {"a": 5.225, "c": 4.936}, "sites": [["Bi", "1a", 0, 0, 0], ["Mg", "1d", "1/3", "2/3", 0.5], ["I", "1f", "2/3", "1/3", 0.5], ["O", "6l", 0.3796, 0.0252, 0.7151]], "relaxed_in": "r²SCAN", "starting_structure": "a calculated one from the Alexandria database"}, "values": {"refractive_index_at_long_wavelengths": 2.14, "electronic_permittivity": 4.6, "refractive_index_at_589_nm": 2.26, "refractive_index_at_589_nm_by_polarisation": {"across c": 2.25, "along c": 2.28}, "birefringence_at_long_wavelengths": 0.027, "birefringence_at_589_nm": 0.032, "abbe_number": null, "onset_of_direct_absorption_at_1_per_μm_eV": 2.66, "onset_above_band_gap_eV": 0.11, "onset_of_direct_absorption_at_10_per_μm_eV": 3.37, "direct_absorption_at_589_nm_per_μm": 0, "efficiency_of_an_ideal_solar_cell_0.5_μm_thick_by_direct_absorption_percent": 9.0}, "ground_state": {"method": "r²SCAN", "program": "dft", "energy_above_hull_meV_per_atom": 0, "magnetic_order": "none"}, "notes_on_the_results": {"notes": ["Every transition is moved up by 0.74 eV, which without the coupling would make the least direct gap 3.08 eV, as in HSE06. The coupling narrows r²SCAN's least direct gap by 0.51 eV, to 1.83 eV, which the shift makes 2.57 eV. It narrows r²SCAN's band gap by 0.48 eV, and the same change turns the 3.03 eV in HSE06 into 2.55 eV.", "Some polarisation reaches 1 per μm at 2.62 eV, and at 2.96 eV all of them do, a spread of 0.35 eV. By axis, it is first reached at 2.62 eV across c and 2.96 eV along c.", "Up to 10 eV, the mean ε₂, smoothed by 0.1 eV, has peaks of 3.8 at 5.4 eV, 3.7 at 7.0 eV and 4.0 at 9.6 eV.", "The mean index rises by 0.1313 from 656 to 486 nm, for an Abbe number of 9.6, which doesn't count, since the crystal absorbs at or near those wavelengths.", "Sunlight (AM1.5G) offers 5.6 mA/cm² above the band gap of 2.55 eV, of which a film 500 nm thick on a mirror, with no reflection at its front, absorbs 4.4. With only the radiative loss of a perfect absorber with that gap, a film's efficiency would be 9.0%.", "Without the coupling, by the same functional and shift, absorption would reach 1 per μm at 3.11 eV, which is 0.08 eV above its band gap of 3.03 eV; the spread between polarisations would be 0.37 eV; the index at 589 nm would be 2.17; the Abbe number would be 16.4; a film's efficiency would be 3.2%.", "The remaining notes are on the crystal's structure and ground state.", "Without spin–orbit coupling, a wide gap in r²SCAN of an oxide of Bi is typically within about 10% of the measured edge of absorption."]}, "run_times": {"this_property": ["r²SCAN single point (9 atoms, 96 k-points): 6 s on 4 vCPUs (Intel Xeon).", "HSE06 single point with band energies (9 atoms, 96 k-points, bands at 3 k-points): 14 s on 16 vCPUs (AMD EPYC).", "r²SCAN+SOC single point with band energies (9 atoms, 96 k-points, with a search for the band edges over many further k-points): 10 s on 16 vCPUs (AMD EPYC).", "r²SCAN+SOC single point with independent-particle optics (9 atoms, 150 k-points, 18,750-point k-mesh for the optics, 132 bands): 8.7 min on 16 vCPUs (AMD EPYC).", "r²SCAN single point with independent-particle optics (9 atoms, 150 k-points, 18,750-point k-mesh for the optics, 66 bands): 60 s on 16 vCPUs (AMD EPYC).", "r²SCAN single point with independent-particle optics (9 atoms, 150 k-points, 66 bands, k·p interpolation between the k-points): 22 s on 4 vCPUs (AMD EPYC).", "Together these used 2.7 vCPU-hours."]}}